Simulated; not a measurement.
{"material": "amorphous Hf₆₀Zr₁₈Si₁₃Y₉ oxide", "family": "amorphous high-κ oxides", "design": {"base": "Hf", "second": "Si", "second_percent": 13, "third": "Y", "third_percent": 9, "fourth": "Zr", "fourth_percent": 18, "nitrogen": 0}, "nominal_atomic_percent": {"Hf": 20.3, "O": 66.16, "Si": 4.4, "Y": 3.05, "Zr": 6.09}, "method": "One cell of this glass, which learned potentials quenched from the melt and DFT then relaxed. One cell's values scatter about the glass's. Springs kept the hot anions from pairing. So fast a quench leaves more disorder than a real glass has, and the composition may really crystallise or unmix. VASP then calculated the cells in r²SCAN+rVV10 at one k-point, without spin. A cell counts as relaxed if no force is over 0.15 eV/Å. A learned potential proposes how the ions follow a strain or a field, and directions in which it slides are pinned. That can leave one cell's modulus a fifth too high. The moduli are Voigt's averages, an upper bound. Neighbours are counted within 1.32 times the cation's usual distance to its three nearest anions, and their means are over the cations. The mean bond length averages each kind of bond's median. The formation energy is from the elements' crystals and molecules, whose runs had their own cutoff and k-meshes, with no correction. The electrons' responses are plain r²SCAN's. The spectrum is of independent electrons on a finer mesh, with the empty bands raised by HSE06's shift. Tauc's line is fitted where α is 30,000 to 200,000 per cm, and no gap is given where it ends well below the cells' lowest transitions. The index is at 633 nm, from ε∞ in a finite field, with that spectrum's dispersion.", "check_against_measurements": {"summary": "Against measurements on dense films and bulk glasses of oxides and oxynitrides, this method's mean error, and its root-mean-square error in a change, were: density 1% low and 5% (45 cases); Young's modulus 18% low and 21% (29 cases); index 1% high and 3% (34 cases); dielectric constant κ 3% low and 37% (76 cases); Tauc gap 13% low and 23% (31 cases, and 1 with no value). Over amorphous materials of all sorts, they were 1% high and 2% for 50 bond lengths, and 1% high and 13% for 53 coordination numbers. No formation energy or thermal conductivity was compared.", "properties": {"density": {"bar": "met", "least_change_taken_as_resolved": "12%"}, "Young's modulus": {"bar": "missed, with an error in a change of 21% (23% among films), against a bar of 11% and 64% for predicting no change", "least_change_taken_as_resolved": "26%"}, "refractive index": {"bar": "missed, with an error in a change of 4.1% among films, against a bar of 3.5% and 19% for predicting no change", "least_change_taken_as_resolved": "7%"}, "dielectric constant κ": {"bar": "missed, with an error in a change of 37% (45% among films), against a bar of 15% and 90% for predicting no change", "least_change_taken_as_resolved": "57%"}, "Tauc gap": {"bar": "missed, with an error in a change of 23%, against a bar of 9% and 39% for predicting no change", "least_change_taken_as_resolved": "26%"}, "mean bond length": {"bar": "missed, with an error in a change of 2.7% among films, against a bar of 2% and 22% for predicting no change", "least_change_taken_as_resolved": "4%"}, "mean coordination number": {"bar": "missed, with an error in a change of 13% (15% among films), against a bar of 10% and 69% for predicting no change", "least_change_taken_as_resolved": "17%"}}}, "atoms_in_the_cell": {"Hf": 21, "O": 67, "Si": 4, "Y": 2, "Zr": 7}, "density_g_per_cm3": 7.575, "youngs_modulus_gpa": 127.122, "mean_coordination": 6.147, "mean_bond_length_angstrom": 2.102, "formation_energy_ev_per_atom": -3.594, "bulk_modulus_gpa": 105.933, "shear_modulus_gpa": 48.893, "failures": [], "structure_from_the_learned_potential": {"cubic_cell_side_angstrom": 10.847, "positions_angstrom": {"Hf": [[3.299, 8.415, 0.664], [8.836, 8.048, 1.413], [4.796, 9.929, 3.716], [2.243, 2.886, 10.251], [2.28, 0.668, 2.594], [5.193, 7.642, 6.186], [6.062, 6.288, 0.62], [6.964, 5.648, 7.813], [4.164, 6.101, 3.307], [10.426, 5.048, 7.879], [3.382, 6.289, 8.825], [4.694, 3.312, 7.966], [10.421, 9.155, 4.11], [5.265, 0.783, 0.938], [6.149, 9.028, 9.531], [10.84, 10.604, 0.267], [2.993, 10.831, 9.369], [0.653, 7.134, 10.138], [7.402, 3.802, 2.785], [1.625, 0.085, 5.862], [8.292, 6.756, 5.0]], "O": [[4.791, 7.256, 10.026], [9.739, 3.738, 9.358], [5.097, 10.343, 8.288], [3.238, 1.491, 0.595], [1.137, 2.041, 6.015], [1.002, 3.654, 0.685], [8.181, 1.493, 8.149], [4.838, 9.722, 5.883], [4.68, 7.313, 1.692], [9.703, 3.219, 6.866], [8.138, 9.675, 8.828], [2.257, 6.588, 3.847], [4.49, 9.896, 10.612], [1.906, 9.971, 0.241], [6.723, 0.312, 10.228], [6.868, 8.434, 5.075], [10.222, 6.506, 0.878], [4.57, 7.794, 4.263], [3.269, 9.552, 2.41], [1.088, 4.886, 6.304], [6.663, 3.665, 7.515], [9.069, 3.68, 1.381], [9.463, 0.832, 10.047], [9.692, 6.315, 9.332], [1.426, 5.654, 9.041], [10.475, 8.895, 9.903], [3.215, 0.314, 4.653], [6.633, 10.835, 4.258], [9.011, 8.785, 6.002], [1.131, 1.119, 9.668], [8.224, 5.117, 3.985], [3.797, 1.804, 8.989], [6.074, 10.157, 1.992], [7.863, 6.103, 1.434], [7.045, 5.283, 9.885], [6.361, 7.742, 7.944], [6.467, 2.913, 4.323], [2.457, 10.407, 7.574], [8.794, 5.844, 6.858], [8.572, 8.034, 3.314], [1.94, 6.875, 0.99], [5.256, 1.598, 6.559], [4.435, 1.076, 2.784], [10.571, 7.038, 4.544], [8.933, 10.537, 4.395], [3.285, 3.39, 6.568], [10.568, 10.835, 7.354], [9.003, 10.169, 1.397], [0.461, 1.069, 1.639], [3.651, 4.288, 9.605], [0.178, 4.722, 3.235], [7.136, 8.135, 0.202], [4.906, 5.437, 7.783], [2.018, 2.503, 3.248], [3.24, 7.17, 6.886], [7.16, 10.689, 6.59], [0.022, 8.554, 2.223], [0.788, 10.752, 3.908], [8.909, 2.193, 3.348], [2.448, 8.021, 9.557], [1.207, 3.257, 8.262], [4.224, 4.669, 4.509], [6.475, 6.139, 5.826], [1.035, 8.956, 5.612], [0.217, 7.305, 7.466], [5.622, 4.89, 2.073], [6.772, 1.964, 1.615]], "Si": [[8.052, 0.407, 9.333], [7.684, 9.837, 5.27], [1.674, 3.391, 6.682], [5.514, 0.016, 6.829]], "Y": [[7.747, 2.4, 6.069], [4.251, 2.561, 4.489]], "Zr": [[8.952, 5.003, 10.772], [1.451, 6.98, 5.827], [7.887, 0.546, 2.66], [0.636, 6.478, 2.63], [0.024, 2.993, 2.385], [9.945, 9.021, 7.798], [10.302, 1.914, 8.32]]}}, "structure_relaxed_by_dft": {"cubic_cell_side_angstrom": 10.802, "positions_angstrom": {"Hf": [[3.295, 8.387, 0.693], [8.804, 8.011, 1.36], [4.812, 9.868, 3.732], [2.227, 2.898, 10.214], [2.298, 0.658, 2.573], [5.143, 7.557, 6.143], [6.033, 6.249, 0.591], [6.953, 5.625, 7.763], [4.084, 6.077, 3.237], [10.388, 5.028, 7.828], [3.363, 6.269, 8.79], [4.691, 3.307, 7.924], [10.374, 9.119, 4.053], [5.248, 0.797, 0.936], [6.119, 8.994, 9.482], [10.799, 10.568, 0.271], [2.998, 10.789, 9.338], [0.654, 7.093, 10.12], [7.355, 3.814, 2.733], [1.623, 0.073, 5.82], [8.261, 6.736, 4.956]], "O": [[4.759, 7.245, 9.985], [9.713, 3.71, 9.302], [5.017, 10.301, 8.282], [3.225, 1.496, 0.599], [1.11, 2.017, 6.01], [1.004, 3.657, 0.722], [8.168, 1.497, 8.077], [4.797, 9.644, 5.885], [4.734, 7.332, 1.706], [9.676, 3.231, 6.807], [8.1, 9.634, 8.806], [2.208, 6.563, 3.839], [4.489, 9.861, 10.609], [1.913, 9.943, 0.277], [6.679, 0.353, 10.16], [6.793, 8.412, 4.96], [10.178, 6.433, 0.88], [4.487, 7.744, 4.248], [3.275, 9.516, 2.421], [1.092, 4.875, 6.272], [6.65, 3.653, 7.446], [9.045, 3.641, 1.389], [9.43, 0.837, 9.993], [9.631, 6.296, 9.297], [1.415, 5.618, 9.022], [10.402, 8.843, 9.909], [3.224, 0.295, 4.637], [6.6, 0.063, 4.301], [8.929, 8.723, 5.984], [1.13, 1.126, 9.638], [8.209, 5.092, 3.953], [3.79, 1.817, 8.972], [6.099, 10.139, 2.008], [7.821, 6.049, 1.427], [7.007, 5.227, 9.828], [6.324, 7.718, 7.892], [6.426, 2.93, 4.271], [2.427, 10.383, 7.548], [8.771, 5.848, 6.823], [8.559, 7.992, 3.264], [1.969, 6.807, 1.02], [5.227, 1.587, 6.535], [4.437, 1.067, 2.779], [10.511, 7.015, 4.519], [8.888, 10.478, 4.386], [3.277, 3.373, 6.528], [10.509, 10.761, 7.308], [8.971, 10.135, 1.404], [0.464, 1.072, 1.647], [3.654, 4.293, 9.565], [0.208, 4.661, 3.321], [7.113, 8.093, 0.178], [4.888, 5.432, 7.724], [2.057, 2.491, 3.264], [3.203, 7.147, 6.882], [7.101, 10.586, 6.616], [0.04, 8.517, 2.168], [0.779, 10.719, 3.877], [8.862, 2.202, 3.39], [2.421, 8.005, 9.544], [1.215, 3.252, 8.227], [4.251, 4.718, 4.511], [6.475, 6.107, 5.79], [1.019, 8.92, 5.571], [0.218, 7.266, 7.445], [5.554, 4.839, 2.01], [6.762, 1.984, 1.587]], "Si": [[8.018, 0.426, 9.276], [7.638, 9.787, 5.273], [1.67, 3.378, 6.642], [5.462, 0.003, 6.817]], "Y": [[7.731, 2.39, 5.97], [4.23, 2.578, 4.459]], "Zr": [[8.916, 4.942, 10.706], [1.452, 6.956, 5.795], [7.844, 0.55, 2.667], [0.594, 6.405, 2.629], [0.01, 2.957, 2.429], [9.886, 8.951, 7.779], [10.282, 1.885, 8.245]]}}, "run_times": ["melt and quench on the learned potential PET-MAD-S 1.6 (with VASP's single points, to correct its pressure), 6 runs (98 to 101 atoms): 2,807 to 19,269 s each on 4 vCPUs (AMD EPYC, Intel Xeon).", "r²SCAN+rVV10 relaxation in VASP, 6 runs (98 to 101 atoms): 360 to 1,795 s each on 16 vCPUs (AMD EPYC, Intel Xeon).", "r²SCAN response to a field in VASP, 4 runs (98 to 101 atoms): 1,513 to 4,222 s each on 16 vCPUs (AMD EPYC, Intel Xeon).", "r²SCAN+rVV10 force constants in VASP, 4 runs (98 to 101 atoms): 752 to 935 s each on 16 vCPUs (AMD EPYC).", "r²SCAN+rVV10 elastic constants in VASP, 6 runs (98 to 101 atoms): 831 to 1,320 s each on 16 vCPUs (AMD EPYC, Intel Xeon).", "HSE06 levels in VASP, 4 runs (98 to 101 atoms): 311 to 332 s each on 16 vCPUs (AMD EPYC).", "r²SCAN optical spectrum in VASP, 4 runs (98 to 101 atoms): 689 to 883 s each on 16 vCPUs (AMD EPYC, Intel Xeon).", "r²SCAN response to a field in VASP (again, by damped steps, as the Born charges had missed their sum rule) (98 atoms): 3,789 s on 16 vCPUs (AMD EPYC)."]}